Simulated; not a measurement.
{"formula": "C16H36N4NiO4P2S4", "space_group": "P-1", "property": "refractive index and optical absorption", "method": {"name": "r²SCAN+rVV10 by independent particles, moved to HSE06's gap, without excitons, local fields, phonons or spin–orbit coupling", "program": "dft"}, "notes": ["The onsets rest on HSE06's gap, which is too narrow in such crystals, and leave out excitons, which lower a real edge and so take back much of that error, or reverse it. In our two tests, that gap lay 0.3 and 0.4 eV above the measured edge of absorption."], "caution": "Some of these results are doubtful; see the notes after them.", "structure": {"cell": {"a": 8.538, "b": 8.676, "c": 9.482, "alpha": 93.85, "beta": 90.23, "gamma": 110.48}, "sites": [["N", "2i", 0.1009, 0.5876, 0.2229], ["N", "2i", 0.2197, 0.8616, 0.2792], ["H", "2i", 0.0361, 0.4925, 0.1534], ["H", "2i", 0.1284, 0.015, 0.5139], ["H", "2i", 0.1473, 0.6003, 0.4419], ["H", "2i", 0.1573, 0.4224, 0.3413], ["H", "2i", 0.1672, 0.3101, 0.5514], ["H", "2i", 0.1842, 0.2326, 0.7164], ["H", "2i", 0.2639, 0.723, 0.8436], ["H", "2i", 0.2759, 0.5229, 0.8344], ["H", "2i", 0.2891, 0.9905, 0.727], ["H", "2i", 0.3222, 0.6165, 0.3374], ["H", "2i", 0.3539, 0.9118, 0.5691], ["H", "2i", 0.3465, 0.6503, 0.6917], ["H", "2i", 0.3673, 0.3519, 0.6319], ["H", "2i", 0.3643, 0.2335, 0.9189], ["H", "2i", 0.4101, 0.3494, 0.1638], ["H", "2i", 0.4458, 0.807, 0.0765], ["H", "2i", 0.4775, 0.1072, 0.649], ["H", "2i", 0.4404, 0.6004, 0.0701], ["Ni", "1a", 0, 0, 0], ["C", "2i", 0.1207, 0.7421, 0.1931], ["C", "2i", 0.1869, 0.555, 0.343], ["C", "2i", 0.2422, 0.2592, 0.6142], ["C", "2i", 0.2534, 0.1035, 0.542], ["C", "2i", 0.3495, 0.0233, 0.6266], ["C", "2i", 0.3387, 0.6496, 0.8065], ["C", "2i", 0.4894, 0.2817, 0.1232], ["C", "2i", 0.4915, 0.2765, 0.9637], ["P", "2i", 0.2634, 0.0538, 0.2642], ["O", "2i", 0.3421, 0.149, 0.409], ["O", "2i", 0.411, 0.1098, 0.1595], ["S", "2i", 0.0098, 0.7561, 0.041], ["S", "2i", 0.0683, 0.1203, 0.2139]], "relaxed_in": "r²SCAN+rVV10", "starting_structure": "a measured one from the Crystallography Open Database"}, "values": {"refractive_index_at_long_wavelengths": 1.68, "electronic_permittivity": 2.84, "refractive_index_at_589_nm": 1.71, "refractive_index_at_589_nm_by_polarisation": {"at 33° from a": 1.6, "at 44° from b": 1.73, "at 46° from c": 1.8}, "birefringence_at_long_wavelengths": 0.18, "birefringence_at_589_nm": 0.204, "abbe_number": 34, "onset_of_direct_absorption_at_1_per_μm_eV": 4.47, "onset_above_band_gap_eV": 1.08, "onset_of_direct_absorption_at_10_per_μm_eV": 5.01, "direct_absorption_at_589_nm_per_μm": 0, "efficiency_of_an_ideal_solar_cell_0.5_μm_thick_by_direct_absorption_percent": 0.1}, "ground_state": {"method": "r²SCAN+rVV10", "program": "dft", "energy_above_hull_meV_per_atom": 133, "magnetic_order": "none"}, "notes_on_the_results": {"notes": ["The shift to HSE06's gap, of 1.74 eV, is probably set by d or f levels. It would then be false for the other transitions, and this spectrum far from the real one.", "Every transition is moved up by 1.74 eV, which makes the least direct gap 3.41 eV, as in HSE06. That is also its band gap, to within 0.02 eV.", "The transition across r²SCAN+rVV10's least direct gap, at Γ, is forbidden or nearly so: its Kane energy 2|p|²/m is under 0.01 eV. The first transition at that point whose mean Kane energy is 1 eV or more lies 1.66 eV higher.", "Direct absorption that is under 1 per μm, but can still matter in a thick piece, begins at the least direct gap of 3.41 eV.", "Some polarisation reaches 1 per μm at 4.45 eV, and at 5.23 eV all of them do, a spread of 0.78 eV. The first polarisation lies at 7° from c and the last at 20° from c, 25° apart. In between, the strongest absorption falls back to 0.06 per μm, at 4.94 eV.", "Up to 10 eV, the mean ε₂, smoothed by 0.1 eV, has 5 peaks, of which the lowest in energy and the most prominent are 2.4 at 5.1 eV, 1.4 at 5.7 eV, 2.4 at 6.7 eV and 1.6 at 7.3 eV.", "The shift exceeds the gap that it corrects, so the strength of the absorption near the edge is uncertain.", "If this gap lies between the filled and the empty d levels of Ni, HSE06 may overstate it, since in pyrite it sets such levels over 1 eV farther apart than GW does (Zhang and Jiang, 2021, Front. Chem. 9, 747972). The onsets would then be too high, and the index too low.", "The remaining notes are on the crystal's structure and ground state.", "In our tests on crystals of molecules, so narrow a gap in r²SCAN+rVV10 was typically 40 to 50% narrower than HSE06's."], "on_the_method": {"known_error": "In our test on pyrite, in which so large a shift was set by d levels, this method put the edge of absorption over 1 eV too high."}}, "run_times": {"this_property": ["HSE06 single point with band energies (67 atoms, 18 k-points, bands at 6 k-points): 34 s on 32 vCPUs (AMD EPYC).", "r²SCAN+rVV10 single point with independent-particle optics (67 atoms, 36 k-points, 263 bands, k·p interpolation between the k-points): 69 s on 16 vCPUs (Intel Xeon).", "r²SCAN+rVV10 single point with independent-particle optics (67 atoms, 36 k-points, 1 k-point for the optics, 92 empty bands): 46 s on 16 vCPUs (AMD EPYC).", "Together these used 49 vCPU-minutes."]}}